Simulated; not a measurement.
{"formula": "Pd14AgTe", "space_group": "Amm2", "property": "magnetic ground state among collinear orders", "method": {"name": "r²SCAN", "program": "dft", "known_error": "On metals with no moment on V to Ni or in an f shell in our tests, it told rightly whether a magnet has a net moment or is an antiferromagnet in 4 of 7, gave moments to 7 of 18 that have no magnetic order, and made weak magnets' moments several times too large. Its competing phases and elements may have used any of our builds. Put on one zero, their energies agreed within 0.13 meV per atom in nine of ten, but about one magnetic run in fifty ended in another state."}, "notes": ["The moments are spins alone, and a site's is that within a sphere whose radius is about 0.4 of its atom's shortest bond.", "A label such as Pd1 counts that element's sites, in the structure's order.", "The values with spin–orbit coupling rest on a further run, with no atom moved and the spins started along c. All the others leave it out."], "caution": "Some of these results are doubtful; see the notes after them.", "structure": {"cell": {"a": 9.112, "b": 5.768, "c": 9.433}, "sites": [["Pd", "2a", 0, 0, 0], ["Pd", "2a", 0, 0, 0.4961], ["Pd", "4c", 0.244, 0, 0.6757], ["Pd", "4c", 0.2463, 0, 0.1807], ["Pd", "4d", 0, 0.2491, 0.7484], ["Pd", "4e", 0.5, 0.2479, 0.6169], ["Pd", "8f", 0.25, 0.2464, 0.929], ["Ag", "2b", 0.5, 0, 0.3641], ["Te", "2b", 0.5, 0, 0.8672]], "relaxed_in": "r²SCAN", "starting_structure": "a calculated one from the Alexandria database"}, "values": {"magnetic_order": "ferromagnetic", "kind_of_order_is_decided_in_this_method": false, "net_moment_μB_per_formula_unit": 2.39, "magnetisation_T": 0.11, "site_moments_μB": {"Pd1": 0.31, "Pd2": 0.2, "Pd3": 0.19, "Pd4": 0.2, "Pd5": 0.29, "Pd6": 0.05, "Pd7": 0.13}, "spin_polarisation_at_fermi_level_percent": -29, "with_spin_orbit": {"sizes_of_spin_moments_μB": {"Pd": {"from": 0.04, "to": 0.26}}, "net_spin_moment_μB_per_formula_unit": 1.92}, "without_it_on_the_same_k_points": {"sizes_of_spin_moments_μB": {"Pd": {"from": 0.05, "to": 0.3}}, "net_spin_moment_μB_per_formula_unit": 2.3}, "list_of_orders": [{"order": "parallel spins", "energy_meV_per_magnetic_atom": 0}, {"order": "spins opposed in all of the Pd4–Pd4 pairs at 4.62 Å", "energy_meV_per_magnetic_atom": 0.8}, {"order": "no moments", "energy_meV_per_magnetic_atom": 3.1}]}, "ground_state": {"method": "r²SCAN", "program": "dft", "energy_above_hull_meV_per_atom": 45}, "notes_on_the_results": {"notes": ["By their coarse meshes of k-points, the list's energies can be several meV off.", "The polarisation is averaged over about 0.1 eV, and is negative since it favours the minority spin.", "The magnetic order is undecided, since the lowest states are too close to rank with confidence. One of them has opposed spins and no net moment, and the values are for another. DFT often gives a metal weak moments that the real one lacks, so this one's may not be real.", "This is the lowest state found from 52 collinear starts. The list's distances and energies, per magnetic atom, are from rougher runs with fewer k-points, on the structure relaxed from parallel spins. With the full k-points, and relaxed only where that promised a gain, the best other state lies 0.1 meV per magnetic atom higher. The atoms that count as magnetic here are 4/7 of the Pd."]}}